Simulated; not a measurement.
{"series": "dissociative adsorption, as the face changes (reaction: C₃H₈(g) → CH(CH₃)₂* + H*; crystal: InN; cover of the other sites: none)", "what_changes": "the face", "about": "These values are gathered from the members' own records, and the series may have further members that aren't given here. A pair of members is compared in the methods that have both. The methods disagree on it if two put it in opposite orders, each by more than any stated margin, and it's otherwise too close to tell if one is within that margin. Signs are counted likewise. A percentage is null where the mean size is within the margin. Agreement between methods doesn't show that they're right.", "quantities": [{"quantity": "the barrier from the lowest earlier minimum on the surface to the saddle, in eV", "methods_and_checks": ["Plane-wave PAW DFT on slabs in the DFT code, with no zero-point terms. A learned potential proposed the structures, r²SCAN+rVV10 converged them, and any other method is a single point on those. This sort of step missed our check against measurements. Against 3 measured activation energies of hydrides' and HCl's sticking on Si(001) and Ge(001), with zero-point terms added and the lowest of our mechanisms for each, r²SCAN+rVV10 was off by 0.33 eV on average (98% of their mean size), and too low in each. On the same structures the error was 0.26 eV (77%) in HSE06-D3(BJ), 0.21 eV (62%) in rev-vdW-DF2, 0.19 eV (57%) in RPBE. An apparent activation energy of sticking is only a rough measure of the saddle's energy from the gas. RPBE has no dispersion term, so can put a state that dispersion binds, as it does a large adsorbed molecule, far too high. The methods' agreement is therefore also counted without it."], "members": [{"member": "(000-1)-2×2 with metal adatoms, at an adatom and the nearest rest atom (bare In and bare N)", "note": "Its own record lists a doubt.", "r²SCAN+rVV10": 0.4, "HSE06-D3(BJ)": 0.42, "rev-vdW-DF2": 0.45, "RPBE": 0.59}, {"member": "(0001)-2×2 with metal adatoms, at an adatom and the nearest rest atom (bare In and bare In)", "note": "Its own record lists a doubt. One of its states has partly filled levels, and so no true spin state.", "r²SCAN+rVV10": 1.79, "HSE06-D3(BJ)": 1.88, "rev-vdW-DF2": 1.71, "RPBE": 1.79}, {"member": "(10-10), at two bonded surface atoms (bare In and bare N)", "note": "No path was found."}, {"member": "(11-20), at two bonded surface atoms (bare In and bare N)", "note": "Only a part of the step has a saddle."}], "agreement": {"margin": 0.03, "all methods but RPBE": {"on_each_member's_sign": {"agree": 2, "disagree": 0}, "on_each_pair's_order": {"agree": 1, "disagree": 0}}, "all methods": {"on_each_member's_sign": {"agree": 2, "disagree": 0}, "on_each_pair's_order": {"agree": 1, "disagree": 0}}, "HSE06-D3(BJ) against r²SCAN+rVV10": {"on_each_member's_sign": {"agree": 2, "disagree": 0}, "on_each_pair's_order": {"agree": 1, "disagree": 0}, "mean_difference": 0.055, "mean_absolute_difference_as_percent_of_the_mean_size": 5.0, "mean_absolute_difference_in_changes_between_members_as_percent_of_their_mean_size": 5.0}, "rev-vdW-DF2 against r²SCAN+rVV10": {"on_each_member's_sign": {"agree": 2, "disagree": 0}, "on_each_pair's_order": {"agree": 1, "disagree": 0}, "mean_difference": -0.015, "mean_absolute_difference_as_percent_of_the_mean_size": 5.9, "mean_absolute_difference_in_changes_between_members_as_percent_of_their_mean_size": 9.4}, "RPBE against r²SCAN+rVV10": {"on_each_member's_sign": {"agree": 2, "disagree": 0}, "on_each_pair's_order": {"agree": 1, "disagree": 0}, "mean_difference": 0.095, "mean_absolute_difference_as_percent_of_the_mean_size": 8.7, "mean_absolute_difference_in_changes_between_members_as_percent_of_their_mean_size": 13.7}}}, {"quantity": "the largest rise on the whole way from the reactants to the products, any desorption included, in eV", "methods_and_checks": ["Plane-wave PAW DFT on slabs in the DFT code, with no zero-point terms. A learned potential proposed the structures, r²SCAN+rVV10 converged them, and any other method is a single point on those. This sort of step missed our check against measurements. Against 3 measured activation energies of hydrides' and HCl's sticking on Si(001) and Ge(001), with zero-point terms added and the lowest of our mechanisms for each, r²SCAN+rVV10 was off by 0.33 eV on average (98% of their mean size), and too low in each. On the same structures the error was 0.26 eV (77%) in HSE06-D3(BJ), 0.21 eV (62%) in rev-vdW-DF2, 0.19 eV (57%) in RPBE. An apparent activation energy of sticking is only a rough measure of the saddle's energy from the gas. RPBE has no dispersion term, so can put a state that dispersion binds, as it does a large adsorbed molecule, far too high. The methods' agreement is therefore also counted without it."], "members": [{"member": "(000-1)-2×2 with metal adatoms, at an adatom and the nearest rest atom (bare In and bare N)", "note": "Its own record lists a doubt.", "r²SCAN+rVV10": 0.4, "HSE06-D3(BJ)": 0.42, "rev-vdW-DF2": 0.45, "RPBE": 0.83}, {"member": "(0001)-2×2 with metal adatoms, at an adatom and the nearest rest atom (bare In and bare In)", "note": "Its own record lists a doubt. One of its states has partly filled levels, and so no true spin state.", "r²SCAN+rVV10": 1.79, "HSE06-D3(BJ)": 1.88, "rev-vdW-DF2": 1.71, "RPBE": 2.03}, {"member": "(10-10), at two bonded surface atoms (bare In and bare N)", "note": "No path was found."}, {"member": "(11-20), at two bonded surface atoms (bare In and bare N)", "note": "Only a part of the step has a saddle."}], "agreement": {"margin": 0.03, "all methods but RPBE": {"on_each_member's_sign": {"agree": 2, "disagree": 0}, "on_each_pair's_order": {"agree": 1, "disagree": 0}}, "all methods": {"on_each_member's_sign": {"agree": 2, "disagree": 0}, "on_each_pair's_order": {"agree": 1, "disagree": 0}}, "HSE06-D3(BJ) against r²SCAN+rVV10": {"on_each_member's_sign": {"agree": 2, "disagree": 0}, "on_each_pair's_order": {"agree": 1, "disagree": 0}, "mean_difference": 0.055, "mean_absolute_difference_as_percent_of_the_mean_size": 5.0, "mean_absolute_difference_in_changes_between_members_as_percent_of_their_mean_size": 5.0}, "rev-vdW-DF2 against r²SCAN+rVV10": {"on_each_member's_sign": {"agree": 2, "disagree": 0}, "on_each_pair's_order": {"agree": 1, "disagree": 0}, "mean_difference": -0.015, "mean_absolute_difference_as_percent_of_the_mean_size": 5.9, "mean_absolute_difference_in_changes_between_members_as_percent_of_their_mean_size": 9.4}, "RPBE against r²SCAN+rVV10": {"on_each_member's_sign": {"agree": 2, "disagree": 0}, "on_each_pair's_order": {"agree": 1, "disagree": 0}, "mean_difference": 0.335, "mean_absolute_difference_as_percent_of_the_mean_size": 30.6, "mean_absolute_difference_in_changes_between_members_as_percent_of_their_mean_size": 13.7}}}, {"quantity": "the saddle's energy from the gas, in eV", "methods_and_checks": ["Plane-wave PAW DFT on slabs in the DFT code, with no zero-point terms. A learned potential proposed the structures, r²SCAN+rVV10 converged them, and any other method is a single point on those. This sort of step missed our check against measurements. Against 3 measured activation energies of hydrides' and HCl's sticking on Si(001) and Ge(001), with zero-point terms added and the lowest of our mechanisms for each, r²SCAN+rVV10 was off by 0.33 eV on average (98% of their mean size), and too low in each. On the same structures the error was 0.26 eV (77%) in HSE06-D3(BJ), 0.21 eV (62%) in rev-vdW-DF2, 0.19 eV (57%) in RPBE. An apparent activation energy of sticking is only a rough measure of the saddle's energy from the gas. RPBE has no dispersion term, so can put a state that dispersion binds, as it does a large adsorbed molecule, far too high. The methods' agreement is therefore also counted without it."], "members": [{"member": "(000-1)-2×2 with metal adatoms, at an adatom and the nearest rest atom (bare In and bare N)", "note": "Its own record lists a doubt.", "r²SCAN+rVV10": -0.04, "HSE06-D3(BJ)": -0.11, "rev-vdW-DF2": 0.13, "RPBE": 0.83}, {"member": "(0001)-2×2 with metal adatoms, at an adatom and the nearest rest atom (bare In and bare In)", "note": "Its own record lists a doubt. One of its states has partly filled levels, and so no true spin state.", "r²SCAN+rVV10": 1.36, "HSE06-D3(BJ)": 1.35, "rev-vdW-DF2": 1.38, "RPBE": 2.03}, {"member": "(10-10), at two bonded surface atoms (bare In and bare N)", "note": "No path was found."}, {"member": "(11-20), at two bonded surface atoms (bare In and bare N)", "note": "Only a part of the step has a saddle."}], "agreement": {"margin": 0.03, "all methods but RPBE": {"on_each_member's_sign": {"agree": 1, "disagree": 1}, "on_each_pair's_order": {"agree": 1, "disagree": 0}}, "all methods": {"on_each_member's_sign": {"agree": 1, "disagree": 1}, "on_each_pair's_order": {"agree": 1, "disagree": 0}}, "HSE06-D3(BJ) against r²SCAN+rVV10": {"on_each_member's_sign": {"agree": 2, "disagree": 0}, "on_each_pair's_order": {"agree": 1, "disagree": 0}, "mean_difference": -0.04, "mean_absolute_difference_as_percent_of_the_mean_size": 5.7, "mean_absolute_difference_in_changes_between_members_as_percent_of_their_mean_size": 4.3}, "rev-vdW-DF2 against r²SCAN+rVV10": {"on_each_member's_sign": {"agree": 1, "disagree": 1}, "on_each_pair's_order": {"agree": 1, "disagree": 0}, "mean_difference": 0.095, "mean_absolute_difference_as_percent_of_the_mean_size": 13.6, "mean_absolute_difference_in_changes_between_members_as_percent_of_their_mean_size": 10.7}, "RPBE against r²SCAN+rVV10": {"on_each_member's_sign": {"agree": 1, "disagree": 1}, "on_each_pair's_order": {"agree": 1, "disagree": 0}, "mean_difference": 0.77, "mean_absolute_difference_as_percent_of_the_mean_size": 110.0, "mean_absolute_difference_in_changes_between_members_as_percent_of_their_mean_size": 14.3}}}, {"quantity": "the adsorption energy, in eV", "methods_and_checks": ["Plane-wave PAW DFT on slabs in the DFT code, with no zero-point terms. A learned potential proposed the structures, r²SCAN+rVV10 converged them, and any other method is a single point on those. This sort of step missed our check against measurements. Against 3 measured activation energies of hydrides' and HCl's sticking on Si(001) and Ge(001), with zero-point terms added and the lowest of our mechanisms for each, r²SCAN+rVV10 was off by 0.33 eV on average (98% of their mean size), and too low in each. On the same structures the error was 0.26 eV (77%) in HSE06-D3(BJ), 0.21 eV (62%) in rev-vdW-DF2, 0.19 eV (57%) in RPBE. An apparent activation energy of sticking is only a rough measure of the saddle's energy from the gas. RPBE has no dispersion term, so can put a state that dispersion binds, as it does a large adsorbed molecule, far too high. The methods' agreement is therefore also counted without it."], "members": [{"member": "(000-1)-2×2 with metal adatoms, at an adatom and the nearest rest atom (bare In and bare N)", "note": "Its own record lists a doubt.", "r²SCAN+rVV10": -0.45, "HSE06-D3(BJ)": -0.54, "rev-vdW-DF2": -0.32, "RPBE": 0.24}, {"member": "(0001)-2×2 with metal adatoms, at an adatom and the nearest rest atom (bare In and bare In)", "note": "Its own record lists a doubt. One of its states has partly filled levels, and so no true spin state.", "r²SCAN+rVV10": -0.44, "HSE06-D3(BJ)": -0.54, "rev-vdW-DF2": -0.33, "RPBE": 0.24}, {"member": "(10-10), at two bonded surface atoms (bare In and bare N)", "r²SCAN+rVV10": -0.54, "HSE06-D3(BJ)": -0.57, "rev-vdW-DF2": -0.37, "RPBE": 0.28}, {"member": "(11-20), at two bonded surface atoms (bare In and bare N)", "r²SCAN+rVV10": -0.51, "HSE06-D3(BJ)": -0.57, "rev-vdW-DF2": -0.38, "RPBE": 0.25}], "agreement": {"margin": 0.03, "all methods but RPBE": {"on_each_member's_sign": {"agree": 4, "disagree": 0}, "on_each_pair's_order": {"agree": 0, "disagree": 0, "too_close_to_tell": 6}}, "all methods": {"on_each_member's_sign": {"agree": 0, "disagree": 4}, "on_each_pair's_order": {"agree": 0, "disagree": 2, "too_close_to_tell": 4}}, "HSE06-D3(BJ) against r²SCAN+rVV10": {"on_each_member's_sign": {"agree": 4, "disagree": 0}, "on_each_pair's_order": {"agree": 0, "disagree": 0, "too_close_to_tell": 6}, "mean_difference": -0.07, "mean_absolute_difference_as_percent_of_the_mean_size": 14.4, "mean_absolute_difference_in_changes_between_members_as_percent_of_their_mean_size": 66.7}, "rev-vdW-DF2 against r²SCAN+rVV10": {"on_each_member's_sign": {"agree": 4, "disagree": 0}, "on_each_pair's_order": {"agree": 4, "disagree": 0, "too_close_to_tell": 2}, "mean_difference": 0.135, "mean_absolute_difference_as_percent_of_the_mean_size": 27.8, "mean_absolute_difference_in_changes_between_members_as_percent_of_their_mean_size": 50.0}, "RPBE against r²SCAN+rVV10": {"on_each_member's_sign": {"agree": 0, "disagree": 4}, "on_each_pair's_order": {"agree": 0, "disagree": 2, "too_close_to_tell": 4}, "mean_difference": 0.738, "mean_absolute_difference_as_percent_of_the_mean_size": 152.1, "mean_absolute_difference_in_changes_between_members_as_percent_of_their_mean_size": 136.1}}}, {"quantity": "the reaction energy, in eV", "methods_and_checks": ["Plane-wave PAW DFT on slabs in the DFT code, with no zero-point terms. A learned potential proposed the structures, r²SCAN+rVV10 converged them, and any other method is a single point on those. This sort of step missed our check against measurements. Against 3 measured activation energies of hydrides' and HCl's sticking on Si(001) and Ge(001), with zero-point terms added and the lowest of our mechanisms for each, r²SCAN+rVV10 was off by 0.33 eV on average (98% of their mean size), and too low in each. On the same structures the error was 0.26 eV (77%) in HSE06-D3(BJ), 0.21 eV (62%) in rev-vdW-DF2, 0.19 eV (57%) in RPBE. An apparent activation energy of sticking is only a rough measure of the saddle's energy from the gas. RPBE has no dispersion term, so can put a state that dispersion binds, as it does a large adsorbed molecule, far too high. The methods' agreement is therefore also counted without it."], "members": [{"member": "(000-1)-2×2 with metal adatoms, at an adatom and the nearest rest atom (bare In and bare N)", "note": "Its own record lists a doubt.", "r²SCAN+rVV10": -2.29, "HSE06-D3(BJ)": -2.57, "rev-vdW-DF2": -2.04, "RPBE": -1.65}, {"member": "(0001)-2×2 with metal adatoms, at an adatom and the nearest rest atom (bare In and bare In)", "note": "Its own record lists a doubt. One of its states has partly filled levels, and so no true spin state.", "r²SCAN+rVV10": -0.1, "HSE06-D3(BJ)": -0.17, "rev-vdW-DF2": 0.06, "RPBE": 0.44}, {"member": "(10-10), at two bonded surface atoms (bare In and bare N)", "r²SCAN+rVV10": -1.7, "HSE06-D3(BJ)": -1.84, "rev-vdW-DF2": -1.51, "RPBE": -0.86}, {"member": "(11-20), at two bonded surface atoms (bare In and bare N)", "r²SCAN+rVV10": -1.08, "HSE06-D3(BJ)": -1.19, "rev-vdW-DF2": -0.93, "RPBE": -0.29}], "agreement": {"margin": 0.03, "all methods but RPBE": {"on_each_member's_sign": {"agree": 3, "disagree": 1}, "on_each_pair's_order": {"agree": 6, "disagree": 0}}, "all methods": {"on_each_member's_sign": {"agree": 3, "disagree": 1}, "on_each_pair's_order": {"agree": 6, "disagree": 0}}, "HSE06-D3(BJ) against r²SCAN+rVV10": {"on_each_member's_sign": {"agree": 4, "disagree": 0}, "on_each_pair's_order": {"agree": 6, "disagree": 0}, "mean_difference": -0.15, "mean_absolute_difference_as_percent_of_the_mean_size": 11.6, "mean_absolute_difference_in_changes_between_members_as_percent_of_their_mean_size": 9.2}, "rev-vdW-DF2 against r²SCAN+rVV10": {"on_each_member's_sign": {"agree": 3, "disagree": 1}, "on_each_pair's_order": {"agree": 6, "disagree": 0}, "mean_difference": 0.188, "mean_absolute_difference_as_percent_of_the_mean_size": 14.5, "mean_absolute_difference_in_changes_between_members_as_percent_of_their_mean_size": 4.6}, "RPBE against r²SCAN+rVV10": {"on_each_member's_sign": {"agree": 3, "disagree": 1}, "on_each_pair's_order": {"agree": 6, "disagree": 0}, "mean_difference": 0.703, "mean_absolute_difference_as_percent_of_the_mean_size": 54.4, "mean_absolute_difference_in_changes_between_members_as_percent_of_their_mean_size": 14.6}}}]}